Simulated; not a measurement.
{"formula": "SrWO4", "space_group": "I4_1/a", "property": "the electronic and static permittivities, Born charges and optical vibrations at Γ", "method": {"name": "the dielectric response, starting from the crystal as relaxed in revPBE", "program": "our DFT code", "run_in": "revPBE", "as_run": ["Our DFT code calculated the response to a field and the vibrations at Γ by perturbation theory in revPBE, for the relaxed crystal."], "by_quantity": ["birefringence: revPBE, of the electrons alone, at long wavelengths; in size", "refractive index: revPBE, of the electrons alone, at long wavelengths"], "in_general": "Perturbation theory gives the electronic permittivity and, except in most magnets, the Born charges. Where it can't take the ground state's functional, another stands in. Harmonic vibrations give the ions' part. Against measurements, r²SCAN's electronic permittivity was typically 5% off (HSE06's 2%), at worst 31% high or 66% low, and the top frequency 3%. Across 120 crystals, r²SCAN's static permittivity was typically 4% off below 20, and 21% above. Our DFT code gives the electrons' response and force constants. A repeat uses VASP. Our own scripts take slopes where runs give only forces or Berry phases, impose symmetry and sum rules, find the modes, and apply Gonze and Lee's formulas."}, "notes": ["Our DFT code calculated the response to a field and the vibrations at Γ by perturbation theory in revPBE, for the relaxed crystal."], "values": {"electronic_permittivity": 3.32, "static_permittivity": 10.4, "refractive_index": 1.823, "birefringence": 0.006, "lowest_optical_vibration_at_Γ_in_cm⁻¹": 75, "highest_vibration_at_Γ_without_the_longitudinal_shift_in_cm⁻¹": 893, "highest_vibration_at_Γ_with_the_longitudinal_shift_in_cm⁻¹": 893}, "structure": {"origin_choice": 2, "cell": {"a": 5.55, "c": 12.351}, "sites": [["Sr", "4a", 0, 0.25, 0.125], ["W", "4b", 0, 0.25, 0.625], ["O", "16f", 0.1317, 0.0131, 0.7053]], "relaxed_in": "revPBE", "starting_structure": "a calculated one from the Materials Project"}, "notes_on_the_results": {"notes": ["Electronic permittivity ε∞, with the ions held: 3.32 in the plane of a and b and 3.34 along c, with a mean of 3.32. Well below the gap and above the vibrations, the mean gives a refractive index of 1.823, and the birefringence is 0.006, with the higher index for a field along c.", "Born charges in e, as means over directions: Sr +2.88, W +3.90, O −1.69 (principal values −3.07, −1.08 and −0.94).", "Static permittivity, with the ions free and the cell held: 10.9 in the plane of a and b and 9.32 along c, with a mean of 10.4. Of the 7.03 that the ions add to the mean, 4.02 comes from the vibration at 114 cm⁻¹ (kinetic energy 74% Sr and 19% W) and 1.28 from that at 110 cm⁻¹ (73% Sr and 23% W). The polar vibrations' mean frequency, weighted by what each adds and taken over inverse squares, is 128 cm⁻¹.", "Optical vibrations at Γ, without the longitudinal shift, run from 75 to 893 cm⁻¹, and number 33. The lowest one's kinetic energy is 80% W and 15% O, and the highest one's 100% O. With the field that a long polar wave brings, the polar vibrations reach 863 cm⁻¹ at most, so the highest frequency is still the 893 of one that isn't polar."]}, "run_times": {"this_calculation": ["Our DFT code, revPBE DFPT Γ-point phonons, permittivity and Born charges with their ground state (12 atoms, 4×4×4 k-mesh, 4×4×4 k-mesh for the density and further k-points of its own for the field's response): 24 s on 16 vCPUs (Intel Xeon)."]}}